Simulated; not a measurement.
{"formula": "SrMnO3", "space_group": "Pm-3m", "property": "magnetic ground state among collinear orders", "method": {"name": "r²SCAN+U (U = 1.7 eV on Mn)", "program": "dft", "known_error": "On oxides and halides with a U in our tests, it told rightly whether a magnet has a net moment or is an antiferromagnet in 158 of 184, missed measured ordered moments by 0.3 μB on average, and gave an order to 10 of 11 that really have none. Its competing phases and elements may have used any of our builds. Put on one zero, their energies agreed within 0.13 meV per atom in nine of ten, but about one magnetic run in fifty ended in another state."}, "notes": ["The moments are spins alone, and a site's is that within a sphere whose radius is about 0.4 of its atom's shortest bond.", "In our tests on oxides, the gap in r²SCAN with a U missed measured ones by 0.5 eV on average, and was about as often too wide as too narrow."], "caution": "Some of these results are doubtful; see the notes after them.", "values": {"magnetic_order": "antiferromagnetic", "kind_of_order_is_decided_in_this_method": true, "net_moment_μB_per_formula_unit": 0.0, "site_moments_μB": {"Mn": [2.51, -2.51]}, "list_of_orders": [{"order": "the ground state's order (spins opposed in all of the Mn–Mn pairs at 3.81 Å and all at 3.82 Å)", "energy_meV_per_magnetic_atom": -61}, {"order": "spins opposed in half of the Mn–Mn pairs at 3.81 Å and all at 3.82 Å", "energy_meV_per_magnetic_atom": -47}, {"order": "spins opposed in all of the Mn–Mn pairs at 3.81 Å and none at 3.82 Å", "energy_meV_per_magnetic_atom": -44}, {"order": "spins opposed in half of the Mn–Mn pairs at 3.81 Å and half at 3.82 Å", "energy_meV_per_magnetic_atom": -38}, {"order": "parallel spins", "energy_meV_per_magnetic_atom": 0}]}, "structure": {"cell": {"a": 3.798}, "sites": [["Sr", "1a", 0, 0, 0], ["Mn", "1b", 0.5, 0.5, 0.5], ["O", "3c", 0, 0.5, 0.5]], "relaxed_in": "r²SCAN+U (U = 1.7 eV on Mn)", "starting_structure": "a calculated one from the Open Quantum Materials Database"}, "ground_state": {"method": "r²SCAN+U", "program": "dft", "energy_above_hull_meV_per_atom": 40}, "notes_on_the_results": {"notes": ["By their coarse meshes of k-points, the list's energies can be several meV off.", "The crystal's relaxation began in space group I4/mcm with 10 atoms in the primitive cell, and ended within 0.03 Å of the higher symmetry of space group Pm-3m.", "The crystal lies 40 meV per atom above another structure of this formula, one from the Materials Project in space group C222_1.", "Spins are opposed in all of the Mn–Mn pairs at 3.80 Å and in none at 5.37 Å. The spins form alternating (111) layers, 2.2 Å apart. The pairs that O bridges at over 140° are Mn–O–Mn at 3.80 Å (180°), all opposed.", "This is the lowest state found from 13 collinear starts. The list's distances and energies, per Mn, are from rougher runs with fewer k-points, on the structure relaxed from parallel spins. With the two compared states relaxed and with the full k-points, this state lies 69 meV per Mn below parallel spins. The list leaves out further states, from −30 up. In the list, the state at 0 is a metal."]}}